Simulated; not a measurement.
{"material": "Si₀.₀₆₂₅Ge₀.₉₃₇₅/Zn₀.₃₇₅Cd₀.₆₂₅S on Ge(110)", "family": "junctions between semiconductors of different families", "design": {"substrate": "Ge", "face": "110", "first": "Si0.0625Ge0.9375", "second": "Zn0.375Cd0.625S"}, "junction": "Si₀.₀₆₂₅Ge₀.₉₃₇₅/Zn₀.₃₇₅Cd₀.₆₂₅S on Ge(110)", "substrate": "Ge", "face": "110", "method": "VASP. Each layer is strained to the substrate's lattice and relaxed in r²SCAN+rVV10. Its band edges are HSE06's, plus the shift that spin–orbit coupling gives the valence edge in r²SCAN. A superlattice of the two, relaxed in r²SCAN, lines them up. An alloy's conduction edge is the centre of its lowest unfolded valley. Its valence edge comes from the centre of its cell's three top levels, split again by the standard three-band formula, with its parents' calculated splitting under this strain and the cell's own strength of spin–orbit coupling.", "check_against_measurements": {"summary": "Against 14 measured junctions between families, the barrier for holes missed by 0.38 eV on average and by up to 0.75. Ten have germanium or its tin alloy as one side, six of them from one laboratory, and all ten steps came out too large in size. Only two join a III–V to a II–VI, and both came out about 0.2 eV too small. The other two, with silicon and copper chloride, came out 0.6 eV too small, and silicon-rich layers were left out of these rules after that was seen. Ten were measured on (001), where the offset depends on the interface's make-up, and all were calculated on (110). Barriers for electrons missed by 0.34 on average, their changes were no better than predicting none, and the gaps weren't scored.", "properties": {"barrier for holes": {"bar": "missed, with values 0.38 eV off on average against a bar of 0.34, though its error in a change is 0.17 where predicting no change has 0.49", "least_change_taken_as_resolved": "0.65 eV"}}, "failed": {"barrier for electrons": "an error in a change of 0.34 eV, against a bar of 0.17 and 0.33 for predicting no change"}}, "limits": "The atoms are at rest and the interfaces abrupt. Each layer is taken as coherent and uniform, whether or not it could be grown so. This method's gaps are mostly too small, by up to about 0.3 eV in cubic III–V compounds, 0.5 in cubic II–VI ones and 0.9 in ZnO, so it can close a narrow gap that is really open. Real interfaces between families mix and dope each other, which is left out. Against the centre of the top levels in cells of 256 atoms, in r²SCAN without spin–orbit coupling, an alloy's valence edge was mostly within 0.04 eV, but up to 0.12 too low in alloys of very unlike anions, whose highest, partly localised level lay up to 0.18 above it. The small cell also mixes the valleys, so the conduction edge can lie 0.3 eV above the cell's lowest level, and is then uncertain by about 0.1.", "definition": "A barrier is the step in energy that a carrier meets in passing from the first layer into the second, as the mean of the superlattice's two interfaces. For electrons it is the second layer's conduction edge less the first's, and for holes the first layer's valence edge less the second's.", "barriers_eV": {"HSE06": {"electrons": -0.254, "holes": 1.885}, "HSE06 with spin–orbit coupling": {"electrons": -0.254, "holes": 1.956}}, "alignment_as_calculated": "of type II, with electrons in the second layer and holes in the first, whose edges lie 0.49 eV apart (within the method's error of touching), though its smaller barrier is near enough to zero for the method's error to change the type", "first_layer": {"material": "Si0.0625Ge0.9375", "cell": "one special quasirandom structure of 32 atoms", "unstrained_a_by_Vegards_law_A": 5.637, "mean_strain_in_plane_percent": 0.23, "strain_along_growth_axis_percent": -0.13, "mean_tensile_stress_in_plane_GPa": 0.5, "mean_bond_lengths_A": {"Ge–Ge": 2.448, "Si–Ge": 2.41}, "band_gap_eV": {"HSE06": 0.823, "HSE06 with spin–orbit coupling": 0.74}, "HSE06_valleys_above_conduction_edge_eV": {"L": [0.0, 0.0, 0.04, 0.04], "Δ": [0.2, 0.2, 0.21], "Γ": [0.2], "X": [0.38, 0.35, 0.35]}, "splitting_of_top_two_valence_bands_from_its_parents_under_this_strain_eV": 0.018, "small_cells_own_highest_level_above_the_valence_edge_eV": 0.002, "structure_before_relaxing": {"cell_A": [[7.99, 0.0, 0.0], [0.0, 11.3, 0.0], [0.0, 0.0, 7.961]], "symbols": ["Ge", "Si", "Ge", "Ge", "Ge", "Ge", "Ge", "Ge", "Ge", "Ge", "Ge", "Ge", "Ge", "Ge", "Ge", "Si", "Ge", "Ge", "Ge", "Ge", "Ge", "Ge", "Ge", "Ge", "Ge", "Ge", "Ge", "Ge", "Ge", "Ge", "Ge", "Ge"], "positions_A": [[0.0, 0.0, 0.995], [0.0, 1.412, 2.985], [1.998, 2.825, 2.985], [1.998, 4.238, 0.995], [0.0, 0.0, 4.976], [0.0, 1.412, 6.966], [1.998, 2.825, 6.966], [1.998, 4.238, 4.976], [0.0, 5.65, 0.995], [0.0, 7.062, 2.985], [1.998, 8.475, 2.985], [1.998, 9.888, 0.995], [0.0, 5.65, 4.976], [0.0, 7.062, 6.966], [1.998, 8.475, 6.966], [1.998, 9.888, 4.976], [3.995, 0.0, 0.995], [3.995, 1.412, 2.985], [5.993, 2.825, 2.985], [5.993, 4.238, 0.995], [3.995, 0.0, 4.976], [3.995, 1.412, 6.966], [5.993, 2.825, 6.966], [5.993, 4.238, 4.976], [3.995, 5.65, 0.995], [3.995, 7.062, 2.985], [5.993, 8.475, 2.985], [5.993, 9.888, 0.995], [3.995, 5.65, 4.976], [3.995, 7.062, 6.966], [5.993, 8.475, 6.966], [5.993, 9.888, 4.976]]}, "structure_after_relaxing": {"cell_A": [[7.99, 0.0, 0.0], [0.0, 11.3, 0.0], [0.0, 0.0, 7.962]], "symbols": ["Ge", "Si", "Ge", "Ge", "Ge", "Ge", "Ge", "Ge", "Ge", "Ge", "Ge", "Ge", "Ge", "Ge", "Ge", "Si", "Ge", "Ge", "Ge", "Ge", "Ge", "Ge", "Ge", "Ge", "Ge", "Ge", "Ge", "Ge", "Ge", "Ge", "Ge", "Ge"], "positions_A": [[0.001, 0.022, 1.023], [0.004, 1.407, 2.99], [1.97, 2.801, 2.986], [1.993, 4.232, 1.0], [0.028, -0.001, 4.949], [0.005, 1.407, 6.962], [1.997, 2.824, 6.967], [1.993, 4.232, 4.972], [0.005, 5.656, 0.995], [0.005, 7.07, 2.99], [1.998, 8.497, 3.013], [1.993, 9.895, 0.999], [-0.0, 5.649, 4.976], [0.005, 7.071, 6.962], [1.993, 8.503, 6.939], [1.994, 9.895, 4.971], [3.995, -0.002, 0.996], [3.99, 1.407, 2.99], [6.02, 2.794, 2.99], [5.997, 4.232, 1.0], [3.968, -0.024, 4.975], [3.991, 1.407, 6.962], [5.993, 2.817, 6.962], [5.997, 4.232, 4.972], [3.99, 5.648, 1.0], [3.99, 7.07, 2.99], [5.993, 8.473, 2.986], [5.998, 9.895, 0.999], [3.995, 5.642, 4.972], [3.991, 7.07, 6.962], [5.997, 8.48, 6.966], [5.997, 9.895, 4.972]]}}, "second_layer": {"material": "Zn0.375Cd0.625S", "cell": "one special quasirandom structure of 32 atoms", "unstrained_a_by_Vegards_law_A": 5.678, "mean_strain_in_plane_percent": -0.49, "strain_along_growth_axis_percent": 0.24, "mean_tensile_stress_in_plane_GPa": -0.6, "mean_bond_lengths_A": {"Cd–S": 2.521, "Zn–S": 2.348}, "band_gap_eV": {"HSE06": 2.454, "HSE06 with spin–orbit coupling": 2.442}, "HSE06_valleys_above_conduction_edge_eV": {"Γ": [0.0], "L": [1.73, 1.73, 1.69, 1.69], "X": [1.93, 1.93, 1.85], "Δ": [2.06, 2.06, 2.02]}, "splitting_of_top_two_valence_bands_from_its_parents_under_this_strain_eV": 0.02, "small_cells_own_highest_level_above_the_valence_edge_eV": 0.006, "structure_before_relaxing": {"cell_A": [[7.99, 0.0, 0.0], [0.0, 11.3, 0.0], [0.0, 0.0, 8.054]], "symbols": ["Zn", "S", "Zn", "S", "Cd", "S", "Zn", "S", "Zn", "S", "Cd", "S", "Zn", "S", "Cd", "S", "Cd", "S", "Cd", "S", "Cd", "S", "Cd", "S", "Zn", "S", "Cd", "S", "Cd", "S", "Cd", "S"], "positions_A": [[0.0, 0.0, 1.007], [0.0, 1.412, 3.02], [1.998, 2.825, 3.02], [1.998, 4.238, 1.007], [0.0, 0.0, 5.034], [0.0, 1.412, 7.047], [1.998, 2.825, 7.047], [1.998, 4.238, 5.034], [0.0, 5.65, 1.007], [0.0, 7.062, 3.02], [1.998, 8.475, 3.02], [1.998, 9.888, 1.007], [0.0, 5.65, 5.034], [0.0, 7.062, 7.047], [1.998, 8.475, 7.047], [1.998, 9.888, 5.034], [3.995, 0.0, 1.007], [3.995, 1.412, 3.02], [5.993, 2.825, 3.02], [5.993, 4.238, 1.007], [3.995, 0.0, 5.034], [3.995, 1.412, 7.047], [5.993, 2.825, 7.047], [5.993, 4.238, 5.034], [3.995, 5.65, 1.007], [3.995, 7.062, 3.02], [5.993, 8.475, 3.02], [5.993, 9.888, 1.007], [3.995, 5.65, 5.034], [3.995, 7.062, 7.047], [5.993, 8.475, 7.047], [5.993, 9.888, 5.034]]}, "structure_after_relaxing": {"cell_A": [[7.99, 0.0, 0.0], [0.0, 11.3, 0.0], [0.0, 0.0, 8.049]], "symbols": ["Zn", "S", "Zn", "S", "Cd", "S", "Zn", "S", "Zn", "S", "Cd", "S", "Zn", "S", "Cd", "S", "Cd", "S", "Cd", "S", "Cd", "S", "Cd", "S", "Zn", "S", "Cd", "S", "Cd", "S", "Cd", "S"], "positions_A": [[0.037, 0.077, 1.006], [0.12, 1.452, 2.891], [1.957, 2.902, 2.971], [1.991, 4.242, 1.006], [0.036, 0.096, 5.031], [0.12, 1.452, 7.171], [1.957, 2.902, 7.091], [1.859, 4.099, 5.031], [0.038, 5.582, 1.006], [0.016, 6.804, 3.021], [1.954, 8.404, 2.971], [1.876, 9.965, 1.006], [0.036, 5.565, 5.031], [0.016, 6.804, 7.04], [1.954, 8.404, 7.091], [1.998, 9.826, 5.031], [3.97, 0.07, 1.006], [3.879, 1.59, 3.016], [6.038, 2.885, 2.971], [5.988, 4.436, 1.006], [3.965, 0.081, 5.031], [3.879, 1.59, 7.045], [6.038, 2.885, 7.091], [6.095, 4.304, 5.031], [3.947, 5.588, 1.006], [3.991, 6.941, 2.895], [6.048, 8.412, 2.973], [6.121, 10.023, 1.006], [3.92, 5.582, 5.031], [3.991, 6.941, 7.167], [6.048, 8.412, 7.089], [5.998, 9.886, 5.031]]}}, "superlattice_before_relaxing": {"cell_A": [[7.99, 0.0, 0.0], [0.0, 11.3, 0.0], [0.0, 0.0, 32.022]], "symbols": ["Ge", "Si", "Ge", "Ge", "Ge", "Ge", "Ge", "Ge", "Ge", "Ge", "Ge", "Ge", "Ge", "Ge", "Ge", "Si", "Ge", "Ge", "Ge", "Ge", "Ge", "Ge", "Ge", "Ge", "Ge", "Ge", "Ge", "Ge", "Ge", "Ge", "Ge", "Ge", "Ge", "Si", "Ge", "Ge", "Ge", "Ge", "Ge", "Ge", "Ge", "Ge", "Ge", "Ge", "Ge", "Ge", "Ge", "Si", "Ge", "Ge", "Ge", "Ge", "Ge", "Ge", "Ge", "Ge", "Ge", "Ge", "Ge", "Ge", "Ge", "Ge", "Ge", "Ge", "Zn", "S", "Zn", "S", "Cd", "S", "Zn", "S", "Zn", "S", "Cd", "S", "Zn", "S", "Cd", "S", "Cd", "S", "Cd", "S", "Cd", "S", "Cd", "S", "Zn", "S", "Cd", "S", "Cd", "S", "Cd", "S", "Zn", "S", "Zn", "S", "Cd", "S", "Zn", "S", "Zn", "S", "Cd", "S", "Zn", "S", "Cd", "S", "Cd", "S", "Cd", "S", "Cd", "S", "Cd", "S", "Zn", "S", "Cd", "S", "Cd", "S", "Cd", "S"], "positions_A": [[0.001, 0.022, 1.023], [0.004, 1.407, 2.99], [1.97, 2.801, 2.986], [1.993, 4.232, 1.0], [0.028, 11.299, 4.949], [0.005, 1.407, 6.962], [1.997, 2.824, 6.967], [1.993, 4.232, 4.972], [0.005, 5.656, 0.995], [0.005, 7.07, 2.99], [1.998, 8.497, 3.013], [1.993, 9.895, 0.999], [7.99, 5.649, 4.976], [0.005, 7.071, 6.962], [1.993, 8.503, 6.939], [1.994, 9.895, 4.971], [3.995, 11.298, 0.996], [3.99, 1.407, 2.99], [6.02, 2.794, 2.99], [5.997, 4.232, 1.0], [3.968, 11.276, 4.975], [3.991, 1.407, 6.962], [5.993, 2.817, 6.962], [5.997, 4.232, 4.972], [3.99, 5.648, 1.0], [3.99, 7.07, 2.99], [5.993, 8.473, 2.986], [5.998, 9.895, 0.999], [3.995, 5.642, 4.972], [3.991, 7.07, 6.962], [5.997, 8.48, 6.966], [5.997, 9.895, 4.972], [0.001, 0.022, 8.984], [0.004, 1.407, 10.952], [1.97, 2.801, 10.947], [1.993, 4.232, 8.961], [0.028, 11.299, 12.91], [0.005, 1.407, 14.924], [1.997, 2.824, 14.928], [1.993, 4.232, 12.934], [0.005, 5.656, 8.957], [0.005, 7.07, 10.951], [1.998, 8.497, 10.974], [1.993, 9.895, 8.961], [7.99, 5.649, 12.938], [0.005, 7.071, 14.924], [1.993, 8.503, 14.901], [1.994, 9.895, 12.933], [3.995, 11.298, 8.957], [3.99, 1.407, 10.951], [6.02, 2.794, 10.952], [5.997, 4.232, 8.961], [3.968, 11.276, 12.937], [3.991, 1.407, 14.924], [5.993, 2.817, 14.924], [5.997, 4.232, 12.934], [3.99, 5.648, 8.961], [3.99, 7.07, 10.951], [5.993, 8.473, 10.948], [5.998, 9.895, 8.961], [3.995, 5.642, 12.933], [3.991, 7.07, 14.924], [5.997, 8.48, 14.928], [5.997, 9.895, 12.934], [0.037, 0.077, 16.93], [0.12, 1.452, 18.814], [1.957, 2.902, 18.894], [1.991, 4.242, 16.93], [0.036, 0.096, 20.954], [0.12, 1.452, 23.094], [1.957, 2.902, 23.014], [1.859, 4.099, 20.954], [0.038, 5.582, 16.93], [0.016, 6.804, 18.945], [1.954, 8.404, 18.895], [1.876, 9.965, 16.93], [0.036, 5.565, 20.954], [0.016, 6.804, 22.964], [1.954, 8.404, 23.014], [1.998, 9.826, 20.954], [3.97, 0.07, 16.93], [3.879, 1.59, 18.94], [6.038, 2.885, 18.894], [5.988, 4.436, 16.93], [3.965, 0.081, 20.954], [3.879, 1.59, 22.969], [6.038, 2.885, 23.014], [6.095, 4.304, 20.954], [3.947, 5.588, 16.93], [3.991, 6.941, 18.818], [6.048, 8.412, 18.896], [6.121, 10.023, 16.93], [3.92, 5.582, 20.954], [3.991, 6.941, 23.09], [6.048, 8.412, 23.012], [5.998, 9.886, 20.954], [0.037, 0.077, 24.979], [0.12, 1.452, 26.864], [1.957, 2.902, 26.944], [1.991, 4.242, 24.979], [0.036, 0.096, 29.004], [0.12, 1.452, 31.143], [1.957, 2.902, 31.063], [1.859, 4.099, 29.004], [0.038, 5.582, 24.979], [0.016, 6.804, 26.994], [1.954, 8.404, 26.944], [1.876, 9.965, 24.979], [0.036, 5.565, 29.004], [0.016, 6.804, 31.013], [1.954, 8.404, 31.063], [1.998, 9.826, 29.004], [3.97, 0.07, 24.979], [3.879, 1.59, 26.989], [6.038, 2.885, 26.944], [5.988, 4.436, 24.979], [3.965, 0.081, 29.004], [3.879, 1.59, 31.018], [6.038, 2.885, 31.064], [6.095, 4.304, 29.004], [3.947, 5.588, 24.979], [3.991, 6.941, 26.868], [6.048, 8.412, 26.946], [6.121, 10.023, 24.979], [3.92, 5.582, 29.004], [3.991, 6.941, 31.139], [6.048, 8.412, 31.061], [5.998, 9.886, 29.004]]}, "superlattice_after_relaxing": {"cell_A": [[7.99, 0.0, 0.0], [0.0, 11.3, 0.0], [0.0, 0.0, 32.022]], "symbols": ["Ge", "Si", "Ge", "Ge", "Ge", "Ge", "Ge", "Ge", "Ge", "Ge", "Ge", "Ge", "Ge", "Ge", "Ge", "Si", "Ge", "Ge", "Ge", "Ge", "Ge", "Ge", "Ge", "Ge", "Ge", "Ge", "Ge", "Ge", "Ge", "Ge", "Ge", "Ge", "Ge", "Si", "Ge", "Ge", "Ge", "Ge", "Ge", "Ge", "Ge", "Ge", "Ge", "Ge", "Ge", "Ge", "Ge", "Si", "Ge", "Ge", "Ge", "Ge", "Ge", "Ge", "Ge", "Ge", "Ge", "Ge", "Ge", "Ge", "Ge", "Ge", "Ge", "Ge", "Zn", "S", "Zn", "S", "Cd", "S", "Zn", "S", "Zn", "S", "Cd", "S", "Zn", "S", "Cd", "S", "Cd", "S", "Cd", "S", "Cd", "S", "Cd", "S", "Zn", "S", "Cd", "S", "Cd", "S", "Cd", "S", "Zn", "S", "Zn", "S", "Cd", "S", "Zn", "S", "Zn", "S", "Cd", "S", "Zn", "S", "Cd", "S", "Cd", "S", "Cd", "S", "Cd", "S", "Cd", "S", "Zn", "S", "Cd", "S", "Cd", "S", "Cd", "S"], "positions_A": [[0.011, 0.171, 1.151], [0.004, 1.674, 3.033], [1.967, 3.055, 3.02], [1.992, 4.293, 0.916], [0.022, 11.525, 4.966], [0.0, 1.65, 6.972], [1.992, 3.07, 6.995], [1.99, 4.485, 5.0], [0.023, 5.73, 1.048], [0.007, 7.329, 2.945], [1.992, 8.752, 3.108], [1.977, 10.048, 1.062], [7.982, 5.895, 4.951], [0.004, 7.307, 6.958], [1.99, 8.74, 6.998], [1.989, 10.134, 5.049], [3.971, 11.442, 1.098], [3.986, 1.666, 3.013], [6.018, 3.041, 3.091], [5.988, 4.391, 1.082], [3.967, 11.503, 4.983], [3.989, 1.654, 6.959], [5.992, 3.061, 7.016], [5.992, 4.48, 5.044], [3.961, 5.729, 1.115], [3.976, 7.328, 2.986], [5.986, 8.732, 3.007], [6.001, 10.084, 0.979], [3.995, 5.89, 4.976], [3.987, 7.311, 6.976], [5.997, 8.714, 7.013], [5.994, 10.118, 5.016], [0.002, 0.264, 8.993], [0.004, 1.642, 10.956], [1.975, 3.028, 11.001], [1.992, 4.466, 9.006], [0.029, 11.548, 12.911], [0.001, 1.513, 15.004], [1.978, 2.954, 14.903], [1.991, 4.493, 12.983], [0.006, 5.893, 8.961], [0.008, 7.319, 10.951], [2.003, 8.736, 11.01], [1.993, 10.139, 9.004], [7.994, 5.907, 12.937], [0.024, 7.141, 15.037], [1.978, 8.594, 14.818], [1.991, 10.146, 12.961], [3.993, 11.54, 8.948], [3.994, 1.632, 10.942], [6.019, 3.023, 10.98], [5.997, 4.474, 9.005], [3.971, 11.521, 12.932], [4.004, 1.606, 14.93], [6.023, 2.959, 14.819], [6.008, 4.497, 12.932], [3.989, 5.884, 8.971], [3.991, 7.305, 10.958], [5.99, 8.714, 10.993], [5.997, 10.139, 9.002], [4.0, 5.9, 12.949], [3.978, 7.183, 15.03], [6.02, 8.558, 14.899], [6.003, 10.132, 12.995], [0.023, -0.05, 16.83], [0.122, 1.224, 18.804], [1.963, 2.665, 18.899], [1.999, 4.13, 16.965], [0.043, -0.125, 20.944], [0.121, 1.212, 23.084], [1.961, 2.653, 23.004], [1.86, 3.854, 20.956], [0.043, 5.563, 16.882], [0.019, 6.566, 19.005], [1.966, 8.149, 18.791], [1.896, 9.779, 16.834], [0.033, 5.308, 20.979], [0.015, 6.568, 22.959], [1.952, 8.176, 22.93], [1.995, 9.587, 20.858], [4.002, -0.031, 16.861], [3.887, 1.373, 18.973], [6.04, 2.669, 18.768], [5.996, 4.253, 16.767], [3.959, -0.154, 20.97], [3.877, 1.337, 22.991], [6.033, 2.634, 22.952], [6.1, 4.04, 20.878], [3.956, 5.563, 16.823], [4.006, 6.689, 18.859], [6.053, 8.154, 18.885], [6.12, 9.781, 16.907], [3.928, 5.318, 20.98], [3.991, 6.714, 23.082], [6.05, 8.179, 22.955], [6.002, 9.668, 20.909], [0.039, -0.169, 24.965], [0.125, 1.21, 26.846], [1.961, 2.66, 26.901], [1.996, 4.002, 24.95], [0.039, -0.161, 28.985], [0.105, 1.291, 31.113], [1.967, 2.776, 31.056], [1.868, 3.856, 28.94], [0.034, 5.332, 24.962], [0.016, 6.551, 26.97], [1.953, 8.152, 26.887], [1.875, 9.714, 24.923], [0.029, 5.301, 28.972], [0.003, 6.708, 30.917], [1.946, 8.377, 31.167], [1.993, 9.575, 28.941], [3.968, -0.18, 25.01], [3.876, 1.345, 27.018], [6.037, 2.633, 26.894], [5.986, 4.182, 24.928], [3.954, -0.18, 29.032], [3.87, 1.322, 31.097], [5.998, 2.786, 31.154], [6.095, 4.036, 28.968], [3.954, 5.348, 24.964], [3.991, 6.687, 26.86], [6.048, 8.152, 26.874], [6.122, 9.782, 24.927], [3.932, 5.327, 29.001], [3.998, 6.824, 31.082], [6.047, 8.395, 31.085], [5.994, 9.667, 28.886]]}, "run_times": ["r²SCAN+rVV10 relaxation of a strained layer in VASP, 2 runs (32 atoms): 1,799 to 3,606 s each on 16 vCPUs (Intel Xeon).", "r²SCAN and HSE06 levels of a strained layer in VASP, 2 runs (32 atoms): 1,648 to 3,511 s each on 16 vCPUs (Intel Xeon).", "r²SCAN levels of a strained layer, without and with spin–orbit coupling, in VASP, 2 runs (32 atoms): 443 to 944 s each on 16 vCPUs (AMD EPYC, Intel Xeon).", "r²SCAN relaxation of the superlattice in VASP (128 atoms): 4,123 s on 60 vCPUs (AMD EPYC)."]}